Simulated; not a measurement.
{"material": "amorphous Ta₉₅Al₅ oxide", "nominal_atomic_percent": {"Al": 1.45, "O": 71.01, "Ta": 27.54}, "how_its_cells_were_made": "The learned potential PET-MAD-S 1.6 cooled 6 melts of about 100 atoms (starting temperature 4200 to 4500 K) at 92 to 98 K/ps, with its pressure corrected to DFT's, to 45% of their starting temperature, and then to 300 K in a few ps. VASP, in r²SCAN+rVV10 without spin, then relaxed each glass's atoms and volume at 0 K. Springs kept the hot anions from pairing. So fast a quench leaves more disorder than a real glass has, and the composition may really crystallise or unmix.", "cell": "Number 3 of 6. One cell's values scatter about the glass's.", "atoms_in_the_cell": {"Al": 1, "O": 69, "Ta": 27}, "structure": {"method": "A learned potential's quench, last relaxed in r²SCAN+rVV10 by our DFT code.", "cubic_cell_side_angstrom": 11.075, "positions_angstrom": {"Al": [[7.29, 4.86, 4.88]], "O": [[2.73, 10.64, 10.33], [1.34, 9.62, 7.8], [6.27, 3.26, 5.09], [10.27, 2.53, 6.44], [6.16, 1.56, 2.85], [4.74, 8.78, 10.79], [5.38, 0.4, 5.44], [7.89, 7.52, 7.08], [5.84, 3.26, 7.71], [7.01, 9.87, 2.36], [7.38, 6.68, 4.47], [4.64, 6.04, 0.53], [5.99, 6.87, 9.24], [0.75, 5.22, 6.5], [4.62, 10.94, 1.29], [6.69, 4.55, 3.12], [2.8, 5.58, 10.03], [1.5, 0.4, 5.69], [10.28, 10.67, 5.94], [6.16, 1.86, 0.15], [9.42, 8.48, 3.01], [4.33, 7.17, 5.92], [10.63, 5.75, 11.04], [2.47, 7.92, 11.0], [6.16, 5.51, 6.22], [8.79, 5.81, 9.15], [10.64, 3.35, 9.74], [0.53, 7.55, 1.69], [10.32, 0.42, 9.85], [9.69, 2.55, 3.94], [4.71, 3.89, 1.74], [3.42, 5.04, 7.32], [10.82, 8.66, 10.24], [1.49, 1.41, 8.56], [0.27, 1.63, 0.99], [2.06, 4.92, 1.5], [1.0, 2.8, 4.71], [9.47, 3.62, 1.21], [6.05, 0.83, 8.76], [4.06, 4.25, 4.56], [8.75, 9.22, 8.54], [8.95, 4.73, 5.45], [8.37, 1.11, 1.71], [3.36, 7.58, 8.38], [8.06, 3.16, 9.61], [7.47, 5.03, 0.26], [7.72, 9.06, 5.11], [10.45, 8.32, 6.34], [7.53, 10.73, 10.84], [5.52, 8.37, 4.23], [3.69, 1.71, 3.76], [3.14, 9.84, 5.14], [0.88, 9.02, 4.05], [1.92, 7.73, 5.99], [9.85, 10.08, 1.06], [1.57, 10.07, 1.55], [6.81, 7.1, 1.97], [0.86, 6.74, 8.7], [11.07, 5.16, 3.7], [8.24, 8.16, 10.68], [3.9, 11.05, 7.45], [3.64, 8.65, 2.52], [4.85, 3.73, 10.09], [3.64, 2.38, 6.39], [10.71, 0.3, 3.29], [2.59, 6.61, 3.75], [7.87, 11.06, 6.84], [2.23, 2.8, 10.74], [5.9, 9.08, 7.15]], "Ta": [[0.71, 7.2, 10.55], [2.43, 10.89, 8.56], [9.24, 4.46, 10.54], [0.5, 1.86, 10.2], [7.6, 8.36, 3.23], [6.02, 10.93, 7.12], [9.84, 2.01, 2.13], [6.21, 5.44, 1.48], [6.24, 7.47, 5.89], [3.36, 4.2, 0.1], [6.48, 0.44, 1.35], [6.29, 2.6, 9.45], [10.91, 1.4, 5.1], [7.8, 7.36, 9.07], [9.15, 9.99, 10.41], [1.22, 6.07, 2.65], [3.38, 9.6, 0.92], [3.49, 0.83, 5.36], [5.17, 3.06, 3.47], [4.2, 7.18, 10.01], [0.87, 9.44, 5.9], [11.06, 9.62, 2.43], [8.86, 9.37, 6.6], [4.71, 4.03, 6.37], [3.59, 8.17, 4.42], [2.12, 6.43, 7.34], [10.72, 4.21, 5.41]]}}, "density": {"method": "The volume that VASP's r²SCAN+rVV10 gave after the learned potential's quench.", "known_error": "It was 4% from the measured density (root mean square) in 45 oxide glasses and dense films.", "g_per_cm3": 7.35}, "thermal_conductivity": {"method": "Calculated by the harmonic theory of Allen and Feldman, in r²SCAN+rVV10 without spin, by our plane-wave PAW DFT code. That relaxed the cell's atoms again at its volume, to 0.003 eV/Å, and found its force constants by perturbation theory, at 500 eV and Γ. They were interpolated to 4×4×4 wavevectors, with the long-ranged forces of the Born charges. A mode's diffusivity sums its couplings to the others by the heat flux, and we gave that sum's delta function a Gaussian's standard deviation of 1.1 meV, which is four spacings of the lower half of the modes. The modes have Bose–Einstein statistics, and the structure is frozen at every temperature. Anharmonicity, the long free paths of sound waves, any electrons' heat and a film's interfaces are left out.", "known_error": "It usually reads low, and it failed its check on films. For about 55 bulk oxide glasses at room temperature, it gave a median 0.8 of the measured value, and 0.65 to 1.1 for eight in ten. About a quarter of those were measured as diffusivities, which we multiplied by our own heat capacities. For 19 oxide and nitride films the median was 0.8 too, but that range was 0.5 to 1.6, and it predicted the changes between one laboratory's films no better than assuming none. In–Zn and In–Ga–Zn oxides read 0.45 to 0.75, and no oxide of Hf or Zr could be checked. Other temperatures are nearly unchecked, and the cold values can be much lower still, as Si₃N₄'s was at 100 K.", "at_300_k_w_per_m_k": 0.696, "along_x_y_and_z_at_300_k_w_per_m_k": [0.742, 0.701, 0.646], "by_temperature_w_per_m_k": {"100 K": 0.384, "150 K": 0.507, "200 K": 0.591, "250 K": 0.652, "300 K": 0.696, "400 K": 0.755, "500 K": 0.791, "600 K": 0.812}}, "dielectric_response": {"method": "Perturbation theory in r²SCAN+rVV10 by our DFT code, on a shifted 2×2×2 mesh, with the ions' part from the harmonic modes at Γ. One soft mode can dominate that part in a cell.", "known_error": "These weren't themselves checked against measurements. In 356 oxide cells both constants were a median 2% above those of a method in VASP, whose static constant erred by about 25% against measured oxides. That one was 1.6 to 1.8 times too high for five of nine films with much La or Zr, and only 0.4 to 0.6 of the four highest measured constants, those of Nb₂O₅, SrTa₂O₆, LaLuO₃ and a bismuth borate.", "electronic_dielectric_constant": 4.22, "static_dielectric_constant": 19.2, "mean_born_charges_e": {"Al": 3.32, "O": -2.49, "Ta": 6.24}}, "run_times": ["r²SCAN+rVV10 relaxation, perturbation theory with a field and Allen–Feldman sums in our DFT code (97 atoms): 487 s on 16 vCPUs (AMD EPYC)."]}